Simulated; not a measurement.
{"formula": "Hf4C2As", "space_group": "Cmcm", "property": "Bader charges", "method": {"name": "r²SCAN, with Bader's analysis of the density", "program": "our DFT code", "known_error": "In our tests on over 100 crystals, our DFT code's and VASP's mean charges of an element differed by 0.01 e in the median, and by about 0.3 e at most, in perchlorates, where our DFT code's match a calculation with all the electrons."}, "notes": ["Sites are numbered by element in the order of the structure's list, and are given only where an element's atoms differ by 0.05 e or more.", "A Bader charge is not an oxidation state: in a salt it's usually smaller, and in an alloy it also counts how the atoms share the space.", "Our own script averages the atoms' charges, and gives any maximum of the density on a bond between two like atoms of a non-metal or metalloid to those atoms.", "Electrons between the atoms, as in an electride, count as an atom's unless the density has a maximum there.", "The values leave out spin–orbit coupling."], "values": {"mean_charges_e": {"Hf": 1.59, "C": -2.26, "As": -1.8}, "charges_of_unlike_sites_e": {"Hf1": 1.82, "Hf2": 1.4, "Hf3": 1.58}, "mean_basin_volumes_Å3": {"Hf": 13.8, "C": 14.7, "As": 24.0}, "electrons_outside_the_atoms_per_formula_unit": 0.04}, "structure": {"cell": {"a": 3.418, "b": 11.042, "c": 11.526}, "sites": [["Hf", "4a", 0, 0, 0], ["Hf", "4c", 0, 0.4263, 0.25], ["Hf", "8f", 0, 0.2637, 0.6076], ["C", "8f", 0, 0.3646, 0.0628], ["As", "4c", 0, 0.1079, 0.25]], "relaxed_in": "r²SCAN", "starting_structure": "a calculated one from the Alexandria database"}, "ground_state": {"method": "r²SCAN", "program": "our DFT code", "energy_above_hull_meV_per_atom": 48, "magnetic_order": "none"}, "notes_on_the_results": {"notes": ["The density has maxima away from the nuclei, whose 0.04 electrons per formula unit belong to no atom."]}, "run_times": {"this_property": ["Our DFT code, r²SCAN single point with Bader charges (14 atoms, 450 k-points): 15 s on 16 vCPUs (AMD EPYC)."]}}